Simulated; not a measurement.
{"material": "amorphous Ga₁₄Se₆₄Te₂₂", "family": "infrared chalcogenide glasses", "design": {"base": "Se", "second": "Ga", "second_percent": 14, "third": "Te", "third_percent": 22, "fourth": null, "fourth_percent": 0}, "nominal_atomic_percent": {"Ga": 14.0, "Se": 64.0, "Te": 22.0}, "method": "One cell of this glass, which learned potentials quenched from the melt and DFT then relaxed. One cell's values scatter about the glass's. The melts were cooled under a load, which was chosen to bring six trial glasses near their measured densities. So fast a quench leaves more disorder than a real glass has, and the composition may really crystallise or unmix. VASP then calculated the cells in r²SCAN+rVV10 at one k-point, without spin. A cell counts as relaxed if no force is over 0.15 eV/Å. A learned potential proposes how the ions follow a strain or a field, and directions in which it slides are pinned. That can leave one cell's modulus a fifth too high. The moduli are Voigt's averages, an upper bound. Neighbours are counted within 0.4 Å of the sum of their covalent radii but not across four-membered rings, and their means are over the atoms. The mean bond length averages each kind of bond's median. The formation energy is from the elements' crystals and molecules, whose runs had their own cutoff and k-meshes, with no correction. The electrons' responses are plain r²SCAN's. The spectrum is of independent electrons on a finer mesh, with the empty bands raised by HSE06's shift. Tauc's line is fitted where α is 100,000 to 400,000 per cm. The index is at 1550 nm, from that spectrum alone. The index leaves out the defects' absorption, below the Tauc gap or under 0.25 eV in r²SCAN. A nearly gapless cell's index can be a fifth from the others'.", "check_against_measurements": {"summary": "Against measurements on chalcogenide films and glasses, this method's mean error, and its root-mean-square error in a change, were: density 3% low and 4% (32 cases, and 1 with no value); Young's modulus 14% low and 20% (32 cases); index 7% high and 11% (18 cases); dielectric constant κ 4% high and 24% (8 cases, and 2 with no value); Tauc gap 22% low and 29% (27 cases). Over amorphous materials of all sorts, they were 1% high and 2% for 50 bond lengths, and 1% high and 13% for 53 coordination numbers. Between like materials the Tauc gap did no better than predicting no change. There were too few cases to judge dielectric constant κ. No formation energy or thermal conductivity was compared.", "properties": {"density": {"bar": "met", "least_change_taken_as_resolved": "10%"}, "Young's modulus": {"bar": "missed, with an error in a change of 20%, against a bar of 13% and 44% for predicting no change", "least_change_taken_as_resolved": "22%"}, "refractive index": {"bar": "missed, with an error in a change of 11%, against a bar of 3.5% and 22% for predicting no change", "least_change_taken_as_resolved": "13%"}, "mean bond length": {"bar": "missed, with an error in a change of 2.7% among films, against a bar of 2% and 22% for predicting no change", "least_change_taken_as_resolved": "4%"}, "mean coordination number": {"bar": "missed, with an error in a change of 13% (15% among films), against a bar of 10% and 69% for predicting no change", "least_change_taken_as_resolved": "17%"}}, "failed": {"Tauc gap, between like materials": "an error in a change of 29%, against a bar of 9% and 24% for predicting no change"}}, "atoms_in_the_cell": {"Ga": 14, "Se": 64, "Te": 22}, "density_g_per_cm3": 4.862, "youngs_modulus_gpa": 20.832, "mean_coordination": 2.5, "mean_bond_length_angstrom": 2.487, "formation_energy_ev_per_atom": -0.147, "bulk_modulus_gpa": 16.189, "shear_modulus_gpa": 8.103, "failures": [], "structure_from_the_learned_potential": {"cubic_cell_side_angstrom": 14.472, "positions_angstrom": {"Ga": [[13.652, 0.447, 10.414], [10.325, 9.675, 8.825], [7.454, 14.222, 2.152], [13.846, 1.772, 2.091], [1.457, 4.12, 14.444], [5.89, 12.755, 5.633], [0.646, 2.372, 7.619], [8.041, 9.746, 5.436], [1.486, 3.956, 4.229], [11.303, 12.327, 10.248], [0.957, 3.547, 11.012], [9.4, 12.943, 7.33], [6.898, 10.861, 8.734], [1.305, 0.826, 13.592]], "Se": [[12.704, 9.419, 14.146], [3.679, 9.83, 13.223], [6.352, 3.327, 1.792], [8.474, 5.989, 1.505], [8.225, 11.94, 1.942], [2.521, 7.585, 3.893], [3.127, 4.623, 10.795], [5.761, 0.628, 6.197], [13.547, 0.864, 14.398], [2.091, 13.072, 14.19], [11.387, 11.623, 7.762], [11.749, 1.592, 11.224], [5.972, 6.8, 13.357], [7.985, 6.971, 12.178], [4.999, 1.381, 10.5], [7.998, 3.317, 11.208], [8.211, 9.064, 7.76], [1.224, 7.684, 0.519], [10.147, 14.453, 10.533], [13.65, 6.241, 5.492], [0.673, 11.267, 4.899], [6.271, 9.847, 10.837], [13.565, 12.59, 11.005], [8.58, 1.117, 0.551], [6.398, 6.19, 9.507], [3.045, 2.515, 7.834], [7.855, 13.009, 9.114], [10.31, 0.664, 6.853], [8.11, 3.022, 3.428], [13.795, 0.348, 7.979], [2.958, 2.311, 14.459], [11.595, 7.638, 8.582], [10.96, 13.031, 13.63], [8.281, 12.174, 5.256], [14.26, 4.109, 9.003], [2.658, 9.514, 0.829], [11.606, 2.234, 2.866], [2.88, 6.118, 14.39], [5.019, 14.284, 2.379], [13.035, 9.229, 3.397], [8.749, 5.988, 5.903], [10.223, 7.318, 0.537], [9.525, 8.65, 3.907], [4.761, 12.233, 3.566], [3.945, 0.35, 7.794], [14.153, 4.342, 12.885], [3.669, 3.113, 4.322], [2.074, 12.65, 6.22], [1.629, 6.133, 5.521], [9.043, 4.878, 12.553], [11.608, 3.982, 7.198], [14.229, 2.879, 5.425], [5.452, 6.236, 7.283], [1.054, 7.722, 9.242], [10.485, 4.718, 5.115], [10.143, 10.42, 11.055], [8.132, 0.809, 4.22], [6.119, 8.601, 4.518], [5.015, 7.993, 10.08], [10.995, 10.367, 3.226], [4.99, 11.336, 7.35], [0.27, 4.171, 2.137], [9.856, 3.976, 8.655], [1.374, 1.117, 11.153]], "Te": [[4.747, 13.561, 13.926], [11.098, 3.729, 0.923], [5.942, 2.473, 12.618], [1.115, 12.399, 2.638], [13.77, 8.847, 11.788], [2.325, 9.96, 9.377], [2.066, 6.785, 11.53], [6.573, 7.64, 1.259], [12.18, 6.174, 1.713], [4.714, 4.927, 2.838], [6.632, 4.46, 5.964], [0.728, 12.461, 8.41], [8.424, 1.938, 7.904], [13.08, 8.619, 5.942], [12.994, 11.877, 0.278], [12.02, 6.881, 10.983], [5.003, 13.316, 11.095], [0.621, 0.413, 3.908], [1.912, 11.255, 11.97], [3.821, 9.371, 5.436], [8.825, 11.706, 13.974], [7.499, 14.391, 13.055]]}}, "structure_relaxed_by_dft": {"cubic_cell_side_angstrom": 14.452, "positions_angstrom": {"Ga": [[13.717, 0.36, 10.45], [10.314, 9.71, 8.657], [7.654, 14.176, 2.127], [13.67, 2.144, 2.137], [1.365, 4.155, 0.002], [5.883, 12.745, 5.527], [0.621, 2.39, 7.614], [8.17, 9.724, 5.509], [1.51, 4.037, 4.17], [11.269, 12.349, 10.095], [1.006, 3.518, 11.069], [9.269, 12.974, 7.302], [6.779, 10.877, 8.771], [1.326, 0.836, 13.718]], "Se": [[12.257, 8.734, 13.744], [3.562, 9.843, 13.307], [6.265, 3.142, 1.545], [7.924, 6.679, 2.281], [8.32, 11.838, 1.926], [2.826, 7.473, 3.823], [3.23, 4.612, 10.94], [5.724, 0.617, 6.155], [13.553, 0.854, 0.121], [1.958, 13.016, 14.421], [11.306, 11.731, 7.641], [11.843, 1.534, 11.348], [5.84, 6.941, 13.423], [7.891, 7.206, 12.285], [5.083, 1.409, 10.372], [8.371, 3.414, 11.655], [8.091, 9.071, 7.846], [1.014, 7.745, 0.487], [10.139, 0.061, 10.632], [14.052, 6.679, 5.9], [1.146, 11.488, 3.976], [5.978, 9.742, 10.777], [13.551, 12.471, 10.819], [8.732, 1.006, 0.386], [6.668, 5.968, 9.835], [2.996, 2.392, 7.709], [7.787, 13.006, 9.145], [10.145, 0.764, 6.802], [8.069, 3.107, 3.098], [13.697, 0.397, 7.956], [2.916, 2.384, 0.114], [11.648, 7.763, 8.171], [10.982, 12.678, 13.533], [8.27, 12.157, 5.203], [14.399, 4.167, 9.04], [2.407, 9.593, 0.888], [11.352, 2.284, 2.713], [2.706, 6.225, 14.331], [5.199, 14.292, 2.303], [13.243, 9.02, 3.105], [8.639, 5.84, 6.188], [9.747, 7.417, 0.898], [10.273, 8.697, 4.971], [4.798, 12.22, 3.436], [3.887, 0.204, 7.7], [14.102, 4.317, 12.836], [3.694, 3.153, 4.272], [2.139, 12.758, 5.759], [1.962, 6.11, 5.507], [8.907, 5.195, 13.126], [11.643, 3.926, 7.289], [14.146, 3.1, 5.46], [5.431, 4.688, 8.244], [1.134, 7.584, 9.153], [10.386, 4.629, 5.291], [10.192, 10.403, 10.918], [8.132, 0.987, 4.148], [6.342, 8.514, 4.494], [5.132, 7.878, 9.617], [11.182, 10.123, 3.277], [4.938, 11.355, 7.272], [0.181, 4.453, 2.162], [10.038, 3.966, 8.925], [1.441, 1.082, 11.24]], "Te": [[4.787, 13.592, 13.952], [11.102, 3.631, 0.588], [6.002, 2.554, 12.476], [0.264, 13.142, 2.113], [13.682, 8.364, 11.536], [2.282, 9.877, 9.316], [2.385, 6.907, 11.483], [6.171, 8.164, 1.211], [11.656, 6.051, 1.81], [4.751, 4.852, 2.674], [6.905, 3.932, 6.233], [0.694, 12.551, 7.873], [8.536, 1.886, 8.308], [14.161, 9.16, 5.526], [12.587, 11.052, 0.2], [11.669, 6.766, 10.489], [4.824, 13.362, 11.089], [0.459, 0.809, 3.984], [1.706, 10.994, 11.853], [4.052, 9.315, 5.453], [8.692, 11.575, 13.901], [7.406, 14.314, 13.02]]}}, "run_times": ["melt and quench on a learned NEP in LAMMPS, and an anneal on PET-MAD-S 1.6, 6 runs (100 atoms): 1,071 to 1,172 s each on 4 vCPUs (AMD EPYC).", "r²SCAN+rVV10 relaxation in VASP, 6 runs (100 atoms): 944 to 2,631 s each on 16 vCPUs (AMD EPYC, Intel Xeon).", "r²SCAN response to a field in VASP (100 atoms): 3,445 s on 16 vCPUs (AMD EPYC).", "r²SCAN+rVV10 force constants in VASP (100 atoms): 452 s on 16 vCPUs (Intel Xeon).", "r²SCAN+rVV10 elastic constants in VASP, 5 runs (100 atoms): 800 to 1,304 s each on 16 vCPUs (AMD EPYC, Intel Xeon).", "HSE06 levels in VASP, 4 runs (100 atoms): 165 to 1,390 s each on 16 vCPUs (AMD EPYC, Intel Xeon).", "r²SCAN optical spectrum in VASP, 4 runs (100 atoms): 377 to 815 s each on 16 vCPUs (AMD EPYC, Intel Xeon).", "r²SCAN response to a field in VASP, with no result, 3 runs: 67 to 175 s each on 16 vCPUs (AMD EPYC, Intel Xeon).", "r²SCAN+rVV10 elastic constants in VASP, with no result: 463 s on 16 vCPUs (AMD EPYC)."]}